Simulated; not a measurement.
{"title": "A matched pair for the selective deposition of HfO₂: HfCp₂Cl₂, with no inhibitor, on Cu(111) and on SiOCH", "precursor": "HfCp₂Cl₂ [dichlorobis(cyclopentadienyl)hafnium]", "series": ["Selective deposition: each precursor, with no inhibitor, on two surfaces. The first is bare Cu(111), and the second is methylated amorphous SiO₂ (a model of SiOCH), with 2.8 Si–CH₃ and 1.4 OH per nm²", "Selective deposition: HfCp₂Cl₂ [dichlorobis(cyclopentadienyl)hafnium], with no inhibitor, on two surfaces. The first is bare Cu(111), and the second is each member in turn"], "method": "Plane-wave PAW DFT, on periodic slabs. Learned potentials quenched any glass and proposed the poses and paths, and r²SCAN+rVV10 refined the lowest, so it gives the structures, bond lengths and charges. The other functionals' energies are single points on those structures, with hybrids only where the slab has a gap. A lower pose or path may exist, and only a few sorts of first reaction were searched.", "known_errors": "Such calculations failed our test of whether they predict a measured selectivity. A kinetic rule, which we fixed beforehand, turned their energies into a call of growth on one surface, on the other, or with no selectivity. It was right for 22 of 50 published cases (44%), where always saying “no selectivity” is right for 25. Of the 25 selective cases it got 6 and had 3 backwards, and it called 9 of the other 25 selective. Where all the functionals agreed it was right for 19 of 38. On 24 further cases it got 11, as does that same guess. This tests the slabs, the energies and that rule together, and says nothing of any one energy's accuracy. The simpler comparisons of rates that are given here weren't tested themselves, and neither they nor the methods' agreement should be read as a forecast of whether or where a film grows. Each surface is one small, ideal patch, which is taken to stay as it is. A rate is that of the most reactive site that was found, however scarce, so a face with few such sites can seem as reactive as one with many. Steps, grain boundaries, dirt, later reactions, the precursor's decomposition in the gas and the growth of nuclei are left out, so a ratio of first steps' rates isn't a film's selectivity. This method's transition states missed our check against measurements: r²SCAN+rVV10 put 18 of 19, mostly of small molecules on silicon and metals, lower against the gas than experiments do, and was off by 0.38 eV on average (76% of their mean size, or 3.7 decades in a rate at 250 °C), and rev-vdW-DF2 by 0.30 eV (59%). A second check judged r²SCAN+rVV10's mean errors by pass marks that we fixed beforehand. Its measurements are mostly of small molecules, and its desorptions mostly of weakly bound ones, near 200 K. The 55 free-energy barriers to desorption from metals were 22% off, mostly too high, which passes, but is no better than guessing one value for all (rev-vdW-DF2 was 30% off, mostly too low, and misses). Without Au and Ag r²SCAN+rVV10's error is 32%, which would miss. The 31 on bare oxides and graphite were 18% off, which passes (rev-vdW-DF2 was 29% off, and misses). The 20 prefactors of desorption were 1.5 decades off, mostly too high, which only just passes, but is no better than guessing one value for all. The 16 free-energy barriers to a first reaction on metals were 26% off, mostly too low, which misses (rev-vdW-DF2 was 26% off, mostly too low, and misses). The 14 free-energy barriers to a layer's decomposition on metals were 51% off, mostly too high, which misses, and is no better than guessing one value for all (rev-vdW-DF2 was 50% off, and misses). The worst was four times too high, in a perfect layer that left its fragments no free site, and 3 more layers gave no value. The 10 chances that a precursor reacts at a collision were 4.2 decades off, too high in 8, which misses, and is no better than guessing one value for all (rev-vdW-DF2 was 4.0 decades off, too high in 8, and misses). About half of those references are our estimates from the dose that saturates a face, whereas the calculation is for its best site. The 12 chances that H₂ or CH₄ reacts at a collision with a metal were 1.6 decades off, too high in 12, which passes (rev-vdW-DF2 was 1.0 decades off, too high in 10, and passes). The 43 full layers' densities were 27% off, which misses. On metals the outcome was right for 42 of 43 molecules that react on heating, and 18 of 27 that leave whole, which misses. Another 5 of its slowest cases hadn't ended. No rate was checked for a precursor of Mo, Ru or Hf, on a native oxide, or for any precursor on a layer. The SiOCH slab may not be in its lowest form. ", "definitions": "Energies are electronic ones, in eV, with no zero-point term. A binding energy, a top and a reaction energy count from the surface and the molecule apart, and are negative where they lie lower. A reaction's top is its highest saddle, or what stands in for one, and its products may lie higher still. Its barrier is that top above the whole molecule's bound state, as it's given. No barrier was searched between that state and the gas or a path's start, so the desorption barrier is taken as the binding's size. A reaction's values are those of the site where its path was followed, and its product may lie lower at another. A table of the fastest reaction's rates takes each method's own fastest at each temperature. A star marks what is bound to the surface, and ·H a molecule or ligand that has taken up a hydrogen.", "rates": {"about": "Rates are by transition-state theory, from each named method's energies on r²SCAN+rVV10's structures, with a value for each temperature. The spread is the range of the methods' logarithms. rev-vdW-DF2 and optB88-vdW are close kin, so their agreement shows little. Gases are ideal, with their translation, rigid rotation, symmetry number and spin. Calculated vibrations are r²SCAN+rVV10's harmonic ones, of the whole molecule and of the surface's light atoms that it engages. A small imaginary one counts as real, and any under 50 cm⁻¹ is raised to that. Estimated vibrations come from a rule of ours, which turns a gas's rigid motions into soft vibrations and is fitted to calculated ones, so their prefactors are only typical ones. On 919 calculated states, most of them outside that fit, it misses the free energy's thermal part by 12% on average (about 13-fold in a rate at 280 °C), and by far more with bulky ligands, so it's shifted to match a like calculated state where there is one. Every site is taken to cover 0.2 nm², to match the calculated one, to ignore its neighbours and to trap each molecule that strikes it while it's empty. Desorption follows from that by detailed balance. “At once” marks a constant over kT/h, about 10¹³ s⁻¹, where this theory fails and no spread is given. A reaction's rate is how fast an unreacted site is converted for good, if that were its only reaction. A product can fall back until its by-product leaves, or until a further step uses it up, which is assumed to take a second. Only the time that a site spends unreacted is counted, so a rate can exceed that step's. An H atom that splits off an arriving molecule on a metal is assumed not to return. The rate includes the wait for a molecule, so it can't exceed the collisions, and methods that all reach that limit may still differ on the barrier. Tunnelling, other conformers and a weakly bound molecule's free gliding are left out, so the spread isn't the whole error. These are single steps on an ideal face, and not rates of growth.", "celsius": [150, 250, 350], "pressures_Pa": {"precursor": 10}}, "surfaces": {"Cu(111)": {"is": "bare Cu(111)", "work_function_eV": {"r²SCAN+rVV10": 4.93}}, "SiOCH": {"is": "methylated amorphous SiO₂ (a model of SiOCH), with 2.8 Si–CH₃ and 1.4 OH per nm²", "note": "This is one patch of 1.5 nm² of one glass, whose sites differ from each other and from other patches'. It has strained small rings, and hollows about 5 Å deep. Its methyls are all on top, where a real low-k film also has them inside, and often pores.", "slab's_band_edges_from_the_vacuum_eV": {"r²SCAN+rVV10": {"highest_filled": -7.73, "lowest_empty": -1.43}, "HSE06-D3(BJ)": {"highest_filled": -8.57, "lowest_empty": -1.24}}}}, "precursor_on_the_clean_surfaces": {"Cu(111)": {"cell": "0.88 nm², 64 atoms before the gas, 4×4 k-points and 510 eV", "whole_molecule": {"held_by": "1 bond between its Cl and the face's Cu", "shortest_distances_Å": {"its Cl to the face's Cu": 2.51}, "bader_charge_of_the_bound_molecule_e": -0.02, "binding_energy_eV": {"r²SCAN+rVV10": -1.0, "rev-vdW-DF2": -0.75, "optB88-vdW": -0.94, "spread": "0.25 eV (25%)"}, "vibrations": "calculated", "desorption": {"log10_prefactor_per_second_at_250_C": 17.2, "log10_rate_constant_per_second": {"r²SCAN+rVV10": [6.4, 8.5, 9.9], "rev-vdW-DF2": [9.3, 10.9, 11.9], "optB88-vdW": [7.2, 9.1, 10.4], "spread": [2.9, 2.4, 2.0]}}}, "fastest_reaction_by_r²SCAN+rVV10_at_250_C": {"equation": "HfCp₂Cl₂ → C₁₀H₉Cl₂Hf* + H*, by C–H scission", "doubts": ["Some of these results are doubtful; see the notes after them."], "sort": "scission of one of its C–H bonds", "lengths_at_its_top_Å": {"C–H, parting": 1.64}, "bader_charge_of_the_gas's_atoms_at_its_end_e": -0.86, "barrier_eV": {"r²SCAN+rVV10": 1.09, "rev-vdW-DF2": 1.4, "optB88-vdW": 1.6, "spread": "0.51 eV (47%)"}, "top_eV": {"r²SCAN+rVV10": 0.1, "rev-vdW-DF2": 0.65, "optB88-vdW": 0.67, "spread": "0.57 eV (570%)"}, "reaction_energy_eV": {"r²SCAN+rVV10": -0.9, "rev-vdW-DF2": -0.19, "optB88-vdW": -0.17, "spread": "0.73 eV (81%)"}, "vibrations": "calculated", "log10_prefactor_per_second_at_250_C": 12.1, "notes_on_the_results": {"doubts": ["By r²SCAN+rVV10 at 250 °C its H could return within a second, so its rate holds only if that H is carried off."]}}, "log10_rate_of_the_fastest_reaction_per_site_per_second": {"r²SCAN+rVV10": [1.0, -1.3, -1.3], "rev-vdW-DF2": [-6.1, -6.7, -5.8], "optB88-vdW": [-5.1, -6.6, -5.9], "spread": [7.1, 5.4, 4.6]}, "other_reactions": [{"equation": "HfCp₂Cl₂ → Hf(C₅H₅)₂Cl* + Cl*", "r²SCAN+rVV10": {"top_eV": -0.71, "reaction_energy_eV": -0.88}, "notes_on_the_results": {"doubts": ["At 250 °C its product mostly falls back."]}}, {"equation": "HfCp₂Cl₂ → Hf(C₅H₅)Cl₂* + C₅H₅*", "doubts": ["Some of these results are doubtful; see the notes after them."], "r²SCAN+rVV10": {"top_eV": -0.19, "reaction_energy_eV": -1.23}, "notes_on_the_results": {"doubts": ["At 250 °C its product mostly falls back.", "A stretch of its way has no located saddle, and a higher one may lie there.", "One of its bonds parts where no saddle was located, so its saddle is that of another stage.", "On its path the molecule comes near its periodic image, so the values include that contact."]}}]}, "SiOCH": {"cell": "1.45 nm², 109 atoms before the gas, 1×1 k-points and 540 eV", "whole_molecule": {"held_by": "1 hydrogen bond between its Cl and the face's H", "shortest_distances_Å": {"its Cl to the face's H": 2.12}, "bader_charge_of_the_bound_molecule_e": 0.04, "binding_energy_eV": {"r²SCAN+rVV10": -0.89, "rev-vdW-DF2": -0.81, "optB88-vdW": -1.07, "HSE06-D3(BJ)": -1.05, "ωB97M-V": -0.97, "spread": "0.26 eV (29%)"}, "vibrations": "calculated", "desorption": {"log10_prefactor_per_second_at_250_C": 18.3, "log10_rate_constant_per_second": {"r²SCAN+rVV10": [8.9, 10.7, 11.9], "rev-vdW-DF2": [9.9, 11.5, 12.6], "optB88-vdW": [6.7, 9.0, 10.5], "HSE06-D3(BJ)": [7.1, 9.3, 10.7], "ωB97M-V": [8.0, 10.0, 11.3], "spread": [3.2, 2.5, 2.1]}}}, "fastest_reaction_by_r²SCAN+rVV10_at_250_C": {"equation": "O–H* + HfCp₂Cl₂ → O–Hf(C₅H₅)₂Cl* + HCl", "sort": "exchange of its Cl with the face's O–H", "lengths_at_its_top_Å": {"O–H, parting": 1.09, "H–Cl, forming": 1.68, "Hf–O, forming": 2.17}, "barrier_eV": {"r²SCAN+rVV10": 0.64, "rev-vdW-DF2": 0.68, "optB88-vdW": 0.66, "HSE06-D3(BJ)": 0.69, "ωB97M-V": 0.68, "spread": "0.05 eV (8%)"}, "top_eV": {"r²SCAN+rVV10": -0.25, "rev-vdW-DF2": -0.14, "optB88-vdW": -0.41, "HSE06-D3(BJ)": -0.36, "ωB97M-V": -0.29, "spread": "0.27 eV (108%)"}, "reaction_energy_with_the_by_product_in_the_gas_eV": {"r²SCAN+rVV10": -0.15, "rev-vdW-DF2": -0.09, "optB88-vdW": -0.31, "HSE06-D3(BJ)": -0.24, "ωB97M-V": -0.26, "spread": "0.22 eV (147%)"}, "the_same_with_the_product_settled_to_a_lower_form_which_the_rates_do_not_use_eV": {"r²SCAN+rVV10": -0.26, "rev-vdW-DF2": -0.24, "optB88-vdW": -0.49, "HSE06-D3(BJ)": -0.38, "ωB97M-V": -0.37, "spread": "0.25 eV (96%)"}, "desorption_barrier_of_the_by_product_eV": {"r²SCAN+rVV10": 0.45, "rev-vdW-DF2": 0.4, "optB88-vdW": 0.5, "HSE06-D3(BJ)": 0.45, "ωB97M-V": 0.43, "spread": "0.10 eV (22%)"}, "vibrations": "calculated", "log10_prefactor_per_second_at_250_C": 11.7}, "log10_rate_of_the_fastest_reaction_per_site_per_second": {"r²SCAN+rVV10": [0.2, -0.3, -0.7], "rev-vdW-DF2": [-1.1, -1.4, -1.6], "optB88-vdW": [2.1, 1.2, 0.6], "HSE06-D3(BJ)": [1.5, 0.7, 0.1], "ωB97M-V": [0.7, 0.1, -0.4], "spread": [3.2, 2.6, 2.2]}, "other_reactions": [{"equation": "O–H* + HfCp₂Cl₂ → O–Hf(C₅H₅)Cl₂* + CpH", "doubts": ["Some of these results are doubtful; see the notes after them."], "r²SCAN+rVV10": {"top_eV": 0.32, "reaction_energy_with_the_by_product_in_the_gas_eV": -0.56}, "notes_on_the_results": {"doubts": ["Another proposed path, which might be lower, came to nothing in DFT."]}}]}}, "comparison": {"about": "These are calculated steps on ideal slabs, and no forecast of whether or where a film grows, even where the methods agree. A rule that we built on such steps called 22 of 50 published cases of selective deposition rightly (44%), where always saying “no selectivity” gets 25. What follows comes from the same states as the rates above. The precursor's uptake is how often an empty site gains it for at least a second. Where the bound molecule stays that long, every collision is assumed to count, less any that a calculated saddle before that state turns back. Otherwise it's the collisions times the chance of its likeliest reaction that leaves its central atom there. It has a range where a product can fall back or carry that atom off, or where the whole molecule, if it ignored its neighbours, would fill most sites but leaves within a second, as the further step that uses that state up takes a second or no time. Where r²SCAN+rVV10 has a by-product leave within that second, its calculated exit is the further step, and gives no range.", "log10_of_the_precursor's_uptake_on_Cu(111)_over_that_on_SiOCH": {"r²SCAN+rVV10": ["0.7 to 3.9", "-0.9 to 4.4", "-0.6 to 4.5"], "rev-vdW-DF2": ["-5.0 to 1.9", "-5.2 to 1.9", "-4.1 to 1.8"], "optB88-vdW": ["-7.3 to 0.0", "-7.8 to 0.3", "-6.5 to 0.5"], "spread": [8.0, 6.9, 5.9]}, "at_250_C": "By r²SCAN+rVV10, on Cu(111) the precursor is taken up by reacting (HfCp₂Cl₂ → C₁₀H₉Cl₂Hf* + H*, by C–H scission), at about 10^-1 s⁻¹, or at about 10^4 s⁻¹ if the product of another path (HfCp₂Cl₂ → Hf(C₅H₅)₂Cl* + Cl*), which can fall back, is used up at once. On Cu(111) that holds only if the H that it loses doesn't return, which is unlikely unless it reacts further, as the step is uphill in free energy even with that H gone as H₂. On SiOCH the precursor is taken up by reacting (O–H* + HfCp₂Cl₂ → O–Hf(C₅H₅)₂Cl* + HCl), at about 10^0 s⁻¹. Its calculated uptake is left undecided between the two by all 3 methods."}, "run_times": {"about": "Measured hours of all the calculations that this pair draws on, most of which other records share. A card is a GPU.", "programs": ["dft", "dft", "PET-MAD-S 1.6.0", "dft-python", "simple-dftd3 1.7"], "r²SCAN+rVV10": {"core_hours": 916.88}, "rev-vdW-DF2": {"core_hours": 35.03}, "optB88-vdW": {"core_hours": 33.09}, "HSE06-D3(BJ)": {"core_hours": 17.18, "card_hours": 0.01}, "ωB97M-V": {"core_hours": 118.9, "card_hours": 0.01}, "searches, and other runs": {"core_hours": 184.71, "card_hours": 0.08}}}